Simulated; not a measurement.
{"material": "amorphous SiO₂/largely crystalline HfO₂ with an oxide layer of 50% Nb and 50% Tb", "family": "dipole layers between amorphous silica and largely crystalline hafnia", "design": {"dopant": "Nb", "codopant": "Tb", "share": 50}, "added_cations_1e14_per_cm2": {"Nb": 3.63, "Tb": 3.63}, "method": "Learned potentials made this structure. NEP89 quenched the two films, and PET-MAD relaxed them, and then, with every mass set to 25 u, melted the middle of the stack at 5000 K, held it at 3200 K for 4.5 ps, cooled it to 1400 K in 9 ps and then to 100 K, and relaxed it. r²SCAN in our DFT code at 500 eV (PAW, Γ point, dipole correction) then relaxed it for up to 12 steps, towards 0.12 eV/Å. Atoms tagged 0 stayed where the potentials put them, and those tagged 2 moved as one body. The undoped stacks' and crystalline oxides' values were calculated beforehand in our DFT code, with the same PAW files. A threshold shift is the vacuum step of a blank, which is the same stack with a layer of HfO₂, less this stack's. The learned potential is poor for open 4f shells, so it melted Y in place of Tb, and only the DFT relaxation tells the two apart. There Tb is trivalent, with its 4f electrons held in the core, so their levels are left out of the gap.", "check_against_measurements": "This method missed its check: for six elements, differences between mean shifts were 0.32 V off, where 0.25 was allowed and predicting no change gives 0.44. That supports a large change's direction, and not its size. The other quantities are unchecked. No measured shift was compared for Nb. No measured shift was compared for Tb.", "limits": "There is no silicon channel, gate metal or fixed charge, and the layer was put at the interface by hand. The potentials have no explicit long-range electrostatics. PET-MAD's energies favour large dipoles more than r²SCAN's do, so it probably exaggerates differences between layers. The slab's free faces can set its gap. The melt's height is fixed by an assumed volume for each oxide, which the added thickness mostly repeats.", "note": "This is one small glass. Its step scatters from glass to glass by 0.6 to 1.2 V, depending on the layer, so only the mean of many is a prediction. A state's shares are as our DFT code divides it among the atoms, and another division would give other shares.", "caution": "Some of these results are doubtful; see the notes after them.", "zero_of_the_shifts": "The blank only adds HfO₂ to HfO₂, which should shift nothing, yet its vacuum step lies 0.26 ± 0.05 V from that of the stack with no layer, for an unknown cause. So the zero of these shifts is unsure by about that much, and those from the blank were mostly more negative than the measured ones. This layer's mean shift is negative from the blank and positive from the stack with no layer, so the calculation doesn't show which way it moves a threshold.", "threshold_shift_of_all_cells_V": {"mean": -0.138, "standard_error": 0.072, "cells": 128, "mean_from_the_stack_with_no_layer": 0.127}, "r2SCAN": {"vacuum_step_hafnia_less_silica_eV": -1.461, "slab_gap_eV": 3.704, "highest_filled_state_shares": {"Si": 0.02, "O": 0.95, "Hf": 0.01, "Tb": 0.01, "Nb": 0.0}, "lowest_empty_state_shares": {"Si": 0.0, "O": 0.33, "Hf": 0.1, "Tb": 0.01, "Nb": 0.56}, "threshold_shift_V": -0.165, "largest_force_left_eV_per_angstrom": 0.116, "dopants": {"Nb": {"effective_coordination_number": 4.06, "oxygen_bond_angstrom": 1.884, "share_of_its_oxygens_on_Si": 0.38, "share_of_its_oxygens_on_Hf": 0.44}, "Tb": {"effective_coordination_number": 4.75, "oxygen_bond_angstrom": 2.234, "share_of_its_oxygens_on_Si": 0.45, "share_of_its_oxygens_on_Hf": 0.5}}, "Si_O_Si_bridges": 41, "oxygens_on_one_Si": 14, "O_O_bonds": 0}, "structure_from_the_learned_potentials": {"cell_angstrom": [10.5, 10.5, 30.0], "elements": "Si Si O O Si O O Si O Si Si Si O O O O Si Si O O O O Si O O O O O Si O Si O O O O O Si O Si O Si O O O O O O O O O Si O Si Si Si Si O Si O O O O O Si Si O O O O O O Si O O O O O O Hf O O O O O Hf O O Hf O Hf O O Hf O O O Hf Hf O Hf Hf O O Hf O O O O Hf Hf O Hf Hf Hf O O O O Hf O O O O O O O Hf O Hf Hf O O Hf O O O O Hf Hf Hf O Hf O O Tb O O Nb Nb O O O O Tb Tb O O O O O Tb O O O Nb O Nb O", "tags": "100111101110010111010010101001011010100111000111111010001110000100111010112212212112222221111121121222211212222121211112221111112122212121211122111111111111111111111111", "positions_angstrom": [[5.633, 2.361, 13.17], [10.06, 7.42, 6.563], [2.42, 7.739, 7.702], [3.831, 8.103, 10.02], [6.122, 0.171, 15.382], [0.636, 3.383, 9.745], [6.266, 4.708, 10.782], [6.4, 3.985, 7.11], [5.432, 10.166, 10.583], [0.181, 3.094, 16.077], [8.322, 1.765, 12.126], [7.18, 6.887, 6.257], [9.618, 8.591, 7.615], [2.401, 0.512, 13.67], [2.889, 2.609, 8.626], [0.395, 9.719, 10.167], [10.281, 3.682, 11.078], [7.605, 4.867, 9.89], [6.654, 5.325, 6.167], [8.782, 3.978, 10.531], [2.307, 5.9, 5.906], [6.117, 7.909, 5.527], [4.838, 4.735, 11.546], [0.992, 3.598, 7.1], [3.927, 4.123, 10.337], [8.722, 7.001, 5.698], [7.621, 6.655, 13.11], [6.251, 1.048, 8.674], [8.091, 9.01, 7.98], [4.615, 1.24, 12.594], [3.432, 8.661, 8.552], [2.429, 0.632, 10.956], [7.064, 0.491, 16.732], [0.709, 1.144, 8.547], [4.868, 3.758, 12.901], [4.889, 4.062, 7.679], [7.717, 7.313, 11.639], [2.571, 5.163, 8.38], [4.986, 8.916, 6.152], [0.972, 7.726, 11.685], [1.583, 0.156, 9.576], [8.894, 8.461, 11.612], [0.806, 8.001, 5.659], [0.138, 6.085, 7.324], [6.625, 2.439, 6.529], [3.86, 9.248, 12.323], [7.822, 0.99, 10.832], [2.708, 5.204, 17.059], [0.581, 4.667, 12.011], [8.018, 6.406, 10.28], [4.86, 8.737, 11.123], [2.778, 10.134, 8.545], [10.453, 8.915, 11.538], [1.266, 2.675, 8.435], [3.678, 4.028, 8.746], [6.469, 0.862, 7.049], [4.136, 6.053, 12.094], [3.297, 0.291, 12.307], [7.076, 2.701, 12.519], [7.447, 4.266, 8.309], [7.717, 10.283, 6.993], [4.834, 8.659, 7.758], [3.55, 8.438, 5.465], [6.791, 0.177, 9.912], [1.484, 5.181, 7.155], [7.299, 7.582, 7.743], [0.139, 4.694, 15.825], [7.714, 9.441, 9.454], [9.86, 2.327, 12.002], [5.354, 0.035, 6.124], [0.159, 9.994, 12.801], [2.321, 7.546, 6.087], [9.254, 2.478, 15.628], [4.5, 7.152, 15.711], [3.635, 4.357, 24.484], [6.08, 7.851, 24.532], [10.386, 4.106, 20.096], [6.4, 6.1, 22.72], [7.517, 0.852, 22.999], [7.549, 9.566, 18.852], [3.679, 6.096, 22.523], [6.127, 1.742, 14.666], [2.455, 7.997, 20.966], [8.934, 9.599, 22.523], [7.517, 4.351, 23.006], [8.888, 7.852, 24.48], [3.634, 0.852, 24.475], [2.268, 7.849, 23.001], [6.075, 0.847, 24.524], [1.545, 4.533, 18.929], [10.168, 0.871, 20.212], [0.217, 6.127, 18.55], [9.05, 9.545, 20.368], [9.865, 10.224, 15.56], [8.881, 0.854, 24.476], [2.607, 0.946, 20.861], [1.203, 7.885, 19.27], [10.182, 6.099, 24.109], [10.228, 7.818, 20.624], [2.268, 4.351, 23.006], [4.933, 9.597, 24.103], [6.399, 2.602, 22.717], [1.154, 9.6, 22.721], [3.992, 2.573, 20.456], [9.726, 7.561, 16.115], [6.079, 4.346, 24.535], [5.588, 2.51, 17.938], [8.927, 2.605, 22.523], [4.93, 6.098, 24.111], [2.265, 0.851, 23.004], [3.678, 2.607, 22.525], [9.158, 5.93, 20.315], [7.52, 7.849, 23.005], [8.706, 9.142, 16.94], [1.149, 6.099, 22.714], [10.056, 9.214, 18.463], [1.048, 2.167, 14.982], [7.724, 7.897, 20.809], [9.011, 2.621, 20.413], [8.886, 4.357, 24.481], [3.681, 9.597, 22.519], [1.148, 2.6, 22.714], [3.642, 2.801, 15.791], [6.012, 4.575, 16.077], [4.531, 0.036, 15.685], [7.966, 4.318, 20.947], [4.462, 4.044, 17.166], [5.084, 7.727, 20.539], [10.18, 9.599, 24.11], [4.144, 5.902, 20.527], [0.83, 7.847, 24.531], [0.824, 0.851, 24.533], [4.93, 2.6, 24.11], [5.006, 0.74, 20.007], [0.828, 4.347, 24.531], [7.849, 6.105, 18.924], [3.637, 7.85, 24.474], [3.804, 9.469, 20.378], [10.179, 2.6, 24.108], [6.568, 7.585, 19.009], [2.533, 4.339, 20.833], [6.663, 0.972, 18.881], [6.404, 9.598, 22.712], [8.927, 6.102, 22.523], [7.335, 2.915, 16.475], [6.741, 9.362, 14.728], [5.124, 4.196, 20.491], [0.74, 6.487, 16.154], [3.778, 7.196, 17.352], [1.911, 7.769, 17.164], [4.652, 8.602, 18.268], [7.66, 0.879, 20.786], [2.011, 0.498, 16.813], [6.568, 7.155, 14.931], [1.407, 1.039, 18.884], [2.311, 9.588, 19.072], [8.522, 0.854, 13.469], [2.654, 6.333, 19.226], [5.021, 5.976, 18.368], [1.53, 6.74, 14.585], [1.999, 6.171, 12.509], [7.197, 7.834, 16.981], [6.186, 7.92, 11.457], [0.625, 2.95, 17.643], [10.269, 0.736, 14.142], [8.115, 2.356, 18.611], [2.96, 1.13, 15.464], [2.971, 2.917, 18.749]]}, "structure_after_r2SCAN": {"cell_angstrom": [10.5, 10.5, 30.0], "elements": "Si Si O O Si O O Si O Si Si Si O O O O Si Si O O O O Si O O O O O Si O Si O O O O O Si O Si O Si O O O O O O O O O Si O Si Si Si Si O Si O O O O O Si Si O O O O O O Si O O O O O O Hf O O O O O Hf O O Hf O Hf O O Hf O O O Hf Hf O Hf Hf O O Hf O O O O Hf Hf O Hf Hf Hf O O O O Hf O O O O O O O Hf O Hf Hf O O Hf O O O O Hf Hf Hf O Hf O O Tb O O Nb Nb O O O O Tb Tb O O O O O Tb O O O Nb O Nb O", "tags": "100111101110010111010010101001011010100111000111111010001110000100111010112212212112222221111121121222211212222121211112221111112122212121211122111111111111111111111111", "positions_angstrom": [[5.55, 2.368, 13.019], [10.06, 7.42, 6.563], [2.42, 7.739, 7.702], [3.877, 8.094, 10.003], [5.98, 0.119, 15.136], [0.617, 3.356, 9.749], [6.253, 4.72, 10.715], [6.4, 3.985, 7.11], [5.499, 10.152, 10.594], [-0.06, 3.03, 15.74], [8.254, 1.779, 12.015], [7.18, 6.887, 6.257], [9.618, 8.591, 7.615], [2.381, 0.416, 13.52], [2.889, 2.609, 8.626], [0.353, 9.672, 10.078], [10.262, 3.658, 11.081], [7.612, 4.857, 9.86], [6.654, 5.325, 6.167], [8.766, 3.967, 10.534], [2.307, 5.9, 5.906], [6.117, 7.909, 5.527], [4.858, 4.796, 11.517], [0.992, 3.598, 7.1], [3.885, 4.218, 10.339], [8.722, 7.001, 5.698], [7.628, 6.502, 12.992], [6.251, 1.048, 8.674], [8.091, 9.01, 7.98], [4.53, 1.302, 12.387], [3.432, 8.661, 8.552], [2.382, 0.594, 10.885], [6.92, 0.42, 16.475], [0.709, 1.144, 8.547], [4.835, 3.797, 12.841], [4.889, 4.062, 7.679], [7.757, 7.248, 11.578], [2.571, 5.163, 8.38], [4.986, 8.916, 6.152], [1.084, 7.766, 11.604], [1.544, 0.122, 9.531], [8.947, 8.362, 11.572], [0.806, 8.001, 5.659], [0.138, 6.085, 7.324], [6.625, 2.439, 6.529], [3.914, 9.244, 12.282], [7.894, 1.078, 10.645], [2.43, 5.09, 16.726], [0.571, 4.65, 11.993], [8.036, 6.393, 10.19], [4.916, 8.716, 11.101], [2.778, 10.134, 8.545], [10.477, 8.88, 11.471], [1.266, 2.675, 8.435], [3.678, 4.028, 8.746], [6.469, 0.862, 7.049], [4.256, 6.137, 12.136], [3.287, 0.257, 12.187], [6.99, 2.697, 12.368], [7.447, 4.266, 8.309], [7.717, 10.283, 6.993], [4.834, 8.659, 7.758], [3.55, 8.438, 5.465], [6.826, 0.175, 9.882], [1.484, 5.181, 7.155], [7.299, 7.582, 7.743], [-0.259, 4.616, 15.513], [7.729, 9.418, 9.459], [9.798, 2.331, 12.029], [5.354, 0.035, 6.124], [0.102, 9.985, 12.701], [2.321, 7.546, 6.087], [9.052, 2.329, 15.265], [4.117, 7.066, 15.346], [3.331, 4.244, 24.113], [5.777, 7.739, 24.161], [10.091, 4.009, 19.731], [6.096, 5.987, 22.349], [7.213, 0.739, 22.628], [7.188, 9.445, 18.539], [3.376, 5.984, 22.152], [6.016, 1.701, 14.48], [2.175, 7.859, 20.597], [8.63, 9.486, 22.152], [7.214, 4.238, 22.635], [8.584, 7.739, 24.109], [3.33, 0.74, 24.104], [1.965, 7.736, 22.63], [5.772, 0.734, 24.154], [1.254, 4.428, 18.559], [9.845, 0.738, 19.871], [-0.108, 6.022, 18.154], [8.728, 9.419, 20.003], [9.624, 10.15, 15.411], [8.578, 0.741, 24.105], [2.303, 0.864, 20.495], [0.87, 7.779, 18.934], [9.878, 5.986, 23.738], [9.919, 7.698, 20.294], [1.965, 4.238, 22.635], [4.63, 9.484, 23.732], [6.095, 2.489, 22.346], [0.85, 9.487, 22.35], [3.692, 2.475, 20.095], [9.28, 7.465, 15.742], [5.776, 4.234, 24.164], [5.36, 2.45, 17.584], [8.624, 2.492, 22.152], [4.627, 5.985, 23.74], [1.962, 0.739, 22.633], [3.375, 2.495, 22.154], [8.815, 5.828, 19.944], [7.216, 7.736, 22.634], [8.313, 9.058, 16.613], [0.846, 5.986, 22.343], [9.685, 9.071, 18.13], [0.88, 2.118, 14.721], [7.43, 7.724, 20.431], [8.747, 2.526, 20.071], [8.582, 4.244, 24.11], [3.378, 9.484, 22.148], [0.845, 2.487, 22.343], [3.476, 2.782, 15.442], [5.798, 4.581, 15.789], [4.412, 0.007, 15.514], [7.663, 4.21, 20.577], [4.234, 3.989, 16.857], [4.785, 7.625, 20.196], [9.877, 9.486, 23.739], [3.813, 5.818, 20.159], [0.527, 7.734, 24.16], [0.521, 0.739, 24.162], [4.627, 2.487, 23.739], [4.685, 0.639, 19.611], [0.525, 4.235, 24.16], [7.523, 5.966, 18.53], [3.334, 7.738, 24.103], [3.496, 9.351, 19.987], [9.876, 2.487, 23.737], [6.23, 7.445, 18.642], [2.224, 4.23, 20.463], [6.385, 0.889, 18.555], [6.101, 9.485, 22.341], [8.624, 5.989, 22.152], [7.172, 2.948, 16.23], [6.593, 9.291, 14.506], [4.806, 4.109, 20.112], [0.289, 6.428, 15.876], [3.391, 7.09, 16.984], [1.533, 7.68, 16.841], [4.238, 8.494, 17.944], [7.343, 0.79, 20.43], [1.795, 0.401, 16.526], [6.249, 6.997, 14.607], [1.099, 0.96, 18.552], [1.944, 9.482, 18.757], [8.329, 0.719, 13.244], [2.315, 6.23, 18.861], [4.692, 5.902, 18.034], [1.21, 6.67, 14.379], [2.031, 6.142, 12.432], [6.79, 7.734, 16.662], [6.238, 7.898, 11.446], [0.332, 2.877, 17.308], [10.045, 0.689, 14.017], [7.857, 2.278, 18.288], [2.827, 1.07, 15.254], [2.701, 2.832, 18.38]]}, "notes_on_the_results": {"known_limit": "Where our DFT code holds a lanthanide's 4f shell in the core, it uses pslibrary's PAW files with an added f projector. That projector was set by agreement with VASP, so a repeat in VASP isn't wholly independent. "}, "run_times": ["melt and quench of 2 cells with the learned potential PET-MAD, 64 runs (168 atoms): 2,110 to 5,756 s each on 4 vCPUs (AMD EPYC, Intel Xeon).", "r²SCAN relaxation in our DFT code, 128 runs (168 atoms): 141 to 1,227 s each on 16 vCPUs (AMD EPYC, Intel Xeon).", "HSE06 single point in our DFT code, 4 runs (168 atoms): 643 to 1,823 s each on 16 vCPUs (AMD EPYC, Intel Xeon)."]}